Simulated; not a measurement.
{"formula": "NO3Br", "space_group": "P2_12_12_1", "property": "Seebeck coefficient against doping and temperature", "of": {"carriers": "electrons"}, "method": {"name": "Boltzmann equation at a constant relaxation time, on r²SCAN's bands with spin–orbit coupling and without rVV10", "program": "The DFT code and BoltzTraP2 26.3.1", "known_error": "In our only tests with gaps over 1 eV in r²SCAN, on three oxides and TiCoSb, whose gaps reach 2.2 eV, it fell short of all 14 measured coefficients, typically by a third. Our checks add no k-points between the lines that a note describes, so a value can occasionally be off by several times what they show, above all where many bands cross near an edge, as in a supercell."}, "notes": ["Each mass is that of one parabolic band with as many electrons and the same conductivity or Seebeck coefficient.", "While one sign of carrier conducts, the coefficient depends on how the relaxation time changes with energy, and not on its length. The second set of values has scattering in proportion to the density of states, which in doped crystals missed measurements by more, nearly always falling short, and sometimes had the wrong sign.", "Doping only moves the Fermi level in the static crystal's bands, which is crude at 10²¹ per cm³. Phonon drag and polarons are left out, and whether the crystal can be so doped or so heated isn't calculated.", "The remaining notes are on the crystal's structure and ground state.", "The gap in r²SCAN+rVV10 is typically 20 to 30% too narrow, by our tests."], "caution": "Some of these results are doubtful; see the notes after them.", "values": {"net_doping_per_cm3": [1e+18, 1e+19, 1e+20, 1e+21], "seebeck_coefficient_microvolt_per_K": {"300 K": [-648, -450, -256, -98], "600 K": [-740, -541, -345, -161], "900 K": [-783, -585, -387, -193]}, "seebeck_coefficient_with_scattering_by_density_of_states_microvolt_per_K": {"300 K": [-609, -411, -217, -53], "600 K": [-697, -499, -303, -133], "900 K": [-760, -562, -365, -186]}, "seebeck_coefficient_by_axis_microvolt_per_K": {"a": {"300 K": [-625, -427, -232, -53], "600 K": [-685, -487, -288, -90], "900 K": [-714, -516, -317, -115]}, "b": {"300 K": [-631, -433, -237, -58], "600 K": [-690, -492, -293, -96], "900 K": [-718, -520, -321, -119]}, "c": {"300 K": [-650, -452, -257, -99], "600 K": [-742, -544, -347, -163], "900 K": [-785, -587, -389, -195]}}, "conductivity_over_relaxation_time_1e18_per_ohm_m_s": {"300 K": [0.04, 0.4, 4.0, 38], "600 K": [0.038, 0.38, 3.8, 36], "900 K": [0.036, 0.36, 3.6, 35]}, "conductivity_over_relaxation_time_by_axis_1e18_per_ohm_m_s": {"a": {"300 K": [0.0024, 0.024, 0.23, 1.7], "600 K": [0.0017, 0.017, 0.16, 1.2], "900 K": [0.0012, 0.012, 0.11, 0.87]}, "b": {"300 K": [0.0037, 0.036, 0.36, 2.7], "600 K": [0.0027, 0.026, 0.26, 2.0], "900 K": [0.0019, 0.019, 0.19, 1.5]}, "c": {"300 K": [0.11, 1.1, 11, 110], "600 K": [0.11, 1.1, 11, 110], "900 K": [0.1, 1.0, 10, 100]}}, "fermi_level_above_the_conduction_band_bottom_eV": {"300 K": [-0.13, -0.07, -0.01, 0.1], "600 K": [-0.32, -0.2, -0.08, 0.07], "900 K": [-0.52, -0.35, -0.16, 0.04]}, "conductivity_mass_in_electron_masses": {"300 K": [0.7, 0.7, 0.71, 0.75], "600 K": [0.75, 0.75, 0.75, 0.78], "900 K": [0.79, 0.79, 0.79, 0.81]}, "seebeck_mass_in_electron_masses": {"300 K": [3.3, 3.3, 3.3, 3.5], "600 K": [3.4, 3.4, 3.4, 3.4], "900 K": [3.1, 3.1, 3.1, 3.0]}, "highest_power_factor_over_relaxation_time_1e10_W_per_m_K2_s": {"300 K": 36, "600 K": 94, "900 K": 130}, "doping_at_that_power_factor_per_cm3": {"300 K": 1e+21, "600 K": 1e+21, "900 K": 1e+21}, "seebeck_coefficient_at_that_power_factor_microvolt_per_K": {"300 K": -98, "600 K": -161, "900 K": -193}, "with_a_coefficient_of_at_least_100_microvolt_per_K": {"highest_power_factor_over_relaxation_time_1e10_W_per_m_K2_s": {"300 K": 36}, "doping_at_that_power_factor_per_cm3": {"300 K": 9e+20}, "seebeck_coefficient_at_that_power_factor_microvolt_per_K": {"300 K": -101}}, "gap_of_these_bands_eV": 2.44}, "structure": {"cell": {"a": 4.078, "b": 6.507, "c": 11.492}, "sites": [["N", "4a", 0.1722, 0.0131, 0.4719], ["Br", "4a", 0.2394, 0.0202, 0.2308], ["O", "4a", 0.0287, 0.0745, 0.5618], ["O", "4a", 0.0319, 0.0945, 0.3768], ["O", "4a", 0.0988, 0.1008, 0.9669]], "relaxed_in": "r²SCAN+rVV10", "starting_structure": "a calculated one from the Materials Project"}, "ground_state": {"method": "r²SCAN+rVV10", "program": "dft", "energy_above_hull_meV_per_atom": 39, "magnetic_order": "none"}, "notes_on_the_results": {"notes": ["The bands have a gap of 2.44 eV, against a gap of 2.50 eV without spin–orbit coupling.", "Within 0.3 eV of their bottom, the conduction bands have minima at a point near k = (0.18, 0, 0) (2 valleys), at the zone-boundary point k = (0, 0.5, 0) (one valley, in one spin–orbit branch, 0.12 eV higher) and at the zone-boundary point k = (0.5, 0, 0) (one valley, 0.14 eV higher). Here k is in the reciprocal axes of the conventional cell. Valleys with a barrier of under 15 meV between them count as one. Where the coupling parts the spins, a valley that is named for a point may lie beside it. Where two bands cross, the interpolation can make the crossing look like a valley.", "The sums count the calculated bands' states within 1.2 eV of the band edges, with BoltzTraP2's limit on the Fermi function's argument (fd._FD_XMAX) set to 60. For the second set, our script finds the mean squared velocity at each energy in bins of 0.005 meV, on up to eight randomly shifted k-meshes.", "BoltzTraP2 interpolated the bands from 1,998 k-points that symmetry leaves distinct, and misses further points near the edges by about 1 meV. The crystal's lattice planes lie up to 11.5 Å apart, so each k-point near a band edge was put on a line of 16 across the zone, at right angles to those planes. As a check, the sums were repeated with lines of half as many, and with a Fourier series that is smoother from one line to the next, each time with other random shifts. That changes the given tables of Seebeck coefficients and conductivities by 2% or less, with a coefficient's size taken as at least 86 μV/K and at most 500.", "The values without an axis are for grains of all orientations side by side. It can conduct under 5% as well along a and along b as it does at best, so the coefficient there is of little use.", "The highest power factor is sought among the dopings of 10¹⁷ to 10²¹ per cm³ that give the coefficient the carriers' own sign, and leave the Fermi level within 0.5 eV of the gap. At 300, 600 and 900 K it is still rising at one of those limits. At 300 K its coefficient is under 100 μV/K in size, so the carriers' own conduction of heat would leave a poor thermoelectric."]}, "run_times": {"this_property": ["r²SCAN single point, 2 runs (20 atoms): 15 s (30 k-points) and 32 s (120 k-points) on 4 vCPUs (AMD EPYC).", "r²SCAN single point with band energies (20 atoms, 30 k-points, bands at 73 k-points): 13 s on 16 vCPUs (AMD EPYC).", "r²SCAN single point with band energies (20 atoms, 30 k-points, bands at 11 k-points): 16 s on 4 vCPUs (AMD EPYC).", "r²SCAN+SOC single point with band energies, 3 runs (20 atoms, 30 k-points): from 29 s (bands at 36 k-points) to 1.8 min (bands at 253 k-points) on 16 vCPUs (AMD EPYC), summing to 3.1 min.", "r²SCAN+SOC single point with band energies, 7 runs (20 atoms, 30 k-points): from 1.8 min (bands at 232 k-points) to 11 min (bands at 233 k-points) on 16 vCPUs (Intel Xeon), summing to 35 min.", "BoltzTraP2, band interpolation and Boltzmann transport, 3 runs (20 atoms, 32 bands): from 65 s (1,017 irreducible k-points) to 1.7 min (1,998 irreducible k-points) on 4 vCPUs (AMD EPYC), summing to 4.0 min.", "BoltzTraP2, band interpolation and search for valleys (20 atoms, 32 bands, 377 irreducible k-points): 3 s on 4 vCPUs (AMD EPYC).", "Together these used 10 vCPU-hours."]}}